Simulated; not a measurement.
{"formula": "Cs3AgCo2Cl8", "space_group": "P-3m1", "property": "relaxed structure and formation energy", "method": {"name": "r²SCAN+U+rVV10 (U = 2.3 eV on Co)", "program": "dft", "known_error": "On oxides and halides with a U in our tests, it missed measured formation enthalpies by 0.03 eV per atom and volumes by 2% on average. Its competing phases and elements may have used any of our builds. Put on one zero, their energies agreed within 0.13 meV per atom in nine of ten, but about one magnetic run in fifty ended in another state."}, "notes": ["A learned potential took the relaxation's first steps, and DFT finished it. No distortion of lower symmetry was looked for, except any that an order of spins or orbitals brings, so the crystal may be unstable against one.", "The hull is built from a list of measured and predicted phases of these elements, in the same method. Most of those were relaxed by a learned potential and then loosely by DFT, which in a few left the potential's cell as it was.", "The energies of the metals with a U, and of O₂, F₂ and Cl₂, each have a shift that is fitted to measured formation enthalpies.", "A label such as Cs1 counts that element's sites, in the structure's order.", "The formation energy is relative to bcc Cs, fcc Ag, Co's fitted energy and Cl₂'s fitted energy.", "Our list of phases has no other structure of this formula, so none was compared.", "Its gap is called direct or indirect in the zone of the magnetic cell, which is twice as large as the crystal's primitive cell and folds its bands.", "In our tests on five chlorides and bromides, the gap in r²SCAN with a U was up to 1.5 eV too narrow.", "r²SCAN+U+rVV10 can choose the wrong magnetic order, or give one to a crystal that really has none."], "caution": "Some of these results are doubtful; see the notes after them.", "structure": {"cell": {"a": 7.184, "c": 9.451}, "sites": [["Cs", "1a", 0, 0, 0], ["Cs", "2d", "1/3", "2/3", 0.37], ["Ag", "1b", 0, 0, 0.5], ["Co", "2d", "1/3", "2/3", 0.7848], ["Cl", "2d", "1/3", "2/3", 1.0201], ["Cl", "6i", 0.1656, 0.8344, 0.6864]], "relaxed_in": "r²SCAN+U+rVV10 (U = 2.3 eV on Co)", "before_relaxation": {"source": "a calculated one from the Alexandria database", "space_group": "P-3m1", "cell": {"a": 7.385, "c": 9.637}, "sites": [["Cs", "1a", 0, 0, 0], ["Cs", "2d", "1/3", "2/3", 0.3531], ["Ag", "1b", 0, 0, 0.5], ["Co", "2d", "1/3", "2/3", 0.7704], ["Cl", "2d", "1/3", "2/3", 0.9996], ["Cl", "6i", 0.1682, 0.8318, 0.6817]]}}, "values": {"formation_energy_eV_per_atom": -1.548, "energy_above_hull_meV_per_atom": 27, "band_gap_eV": 2.94, "gap_is_direct": true, "least_direct_gap_eV": 2.94, "density_g_per_cm3": 3.57, "volume_Å3_per_atom": 30.18, "magnetic_order": "antiferromagnetic", "kind_of_order_is_decided_in_this_method": true, "net_moment_μB_per_formula_unit": 0.0, "dimensions_of_bonding": 3, "is_polar": false, "nearest_neighbours_Å": {"Co–Cl": 2.22, "Ag–Cl": 2.71, "Cs–Cl": 3.31}, "neighbours": {"Cs1": "12 Cl (6 at 3.61 and 6 at 4.15 Å)", "Cs2": "10 Cl (1 at 3.31, 6 at 3.63 and 3 at 3.65 Å)", "Ag": "6 Cl at 2.71 Å [AgCl₆ octahedron, angles 82 to 98°]", "Co": "4 Cl (1 at 2.22 and 3 at 2.28 Å) [CoCl₄ tetrahedron, angles 105 to 114°]", "Cl1": "1 Co at 2.22 Å and 4 Cs (1 at 3.31 and 3 at 4.15 Å)", "Cl2": "1 Co at 2.28 Å, 1 Ag at 2.71 Å (Co–Cl–Ag 163°) and 4 Cs (1 at 3.61, 2 at 3.63 and 1 at 3.65 Å)"}, "shortest_distances_of_other_pairs_Å": {"Cs–Co": 3.92}, "lowest_mixture_of_other_formulas": [{"formula": "Cs2CoCl4", "space_group": "Pnma", "share_of_atoms": 0.5, "formation_energy_eV_per_atom": -1.82, "structure_is_from": "the Materials Project"}, {"formula": "CsCoCl3", "space_group": "P6_3/mmc", "share_of_atoms": 0.357, "formation_energy_eV_per_atom": -1.615, "structure_is_from": "the Materials Project"}, {"formula": "AgCl", "space_group": "Fm-3m", "share_of_atoms": 0.143, "formation_energy_eV_per_atom": -0.617, "structure_is_from": "the Materials Project"}], "energy_above_that_mixture_meV_per_atom": 27}, "notes_on_the_results": {"notes": ["Through its 6 Cl, Ag shares corners with 6 Co. Through its 4 Cl, Co shares corners with 3 Ag. That count leaves out Cs.", "Occupations of the d shells' natural orbitals, out of 1 for each spin, with U = 2.3 eV on Co: Co, majority 1.00 × 4, 0.99 and minority 0.99 × 2, 0.12, 0.11 × 2.", "The electrons with a U may settle in several states, and this is the lowest that a search found in this cell."]}, "run_times": {"relaxation_and_ground_state": ["The learned potential PET-OMat, first guess at the structure, which DFT may not use (14 atoms): 8 s on 4 vCPUs (Intel Xeon).", "r²SCAN+U+rVV10 single point, 10 runs: from 12 s (14 atoms, 18 k-points, light settings) to 41 s (14 atoms, 36 k-points, spin-polarised) on 4 vCPUs (Intel Xeon), summing to 4.4 min.", "r²SCAN+U+rVV10 single point, 9 runs (spin-polarised): from 15 s (28 atoms, 8 k-points, light settings) to 66 s (28 atoms, 72 k-points) on 16 vCPUs (Intel Xeon), summing to 4.2 min.", "r²SCAN+U+rVV10 search for the lowest filling of the orbitals, 2 runs (spin-polarised, light settings): 1.7 min (28 atoms, 4 k-points) and 1.9 min (14 atoms, 9 k-points) on 4 vCPUs (Intel Xeon).", "r²SCAN+U+rVV10 relaxation (14 atoms, 36 k-points, spin-polarised, 6 steps): 27 s on 16 vCPUs (Intel Xeon).", "r²SCAN+U+rVV10 single point with band energies, 2 runs (28 atoms, 72 k-points, spin-polarised): 77 s (bands at 20 k-points) and 1.9 min (bands at 58 k-points) on 16 vCPUs (Intel Xeon).", "Together these used 2.6 vCPU-hours."]}}